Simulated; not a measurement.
{"formula": "Mg8In3Bi2", "space_group": "Cmmm", "property": "optical response and colour of a metal", "method": {"name": "r²SCAN", "program": "dft", "known_error": "In our tests on 21 metals, its reflectance near 633 nm missed the measured one by 4 percentage points in the median, but by 19 to 28 in copper, TiN and AuAl₂, and in an earlier test by 38 in VN."}, "notes": ["The spectrum is that of independent particles, without local fields or spin–orbit coupling. The free electrons' damping isn't calculated, but taken as 0.1 eV. The transitions between bands are smeared by 0.1 eV, and their lifetimes, which would smooth peaks and dips, are left out.", "A reflectance is a flat surface's at normal incidence, and the colour is that of its mirror reflection in daylight. They and ε are means over polarisations. The film is free-standing and has that mean ε, and the sunlight is AM1.5G. The sphere is far smaller than the wavelength, and a value for a range is a mean over photon energy.", "The lowest plasmon is taken as the first energy at which ε₁ rises through zero with an ε₂ under 2, or under 5 if that zero is sharp. The strongest peak of energy loss can lie far higher. Over 8 eV ε₁ often grazes zero, so the plasmon can be many eV wide, and another zero could have counted. Its energy hasn't been tested against measurement."], "structure": {"cell": {"a": 9.674, "b": 15.15, "c": 4.679}, "sites": [["Mg", "4i", 0, 0.107, 0], ["Mg", "4i", 0, 0.3709, 0], ["Mg", "8q", 0.249, 0.3792, 0.5], ["In", "2c", 0.5, 0, 0.5], ["In", "4g", 0.253, 0, 0], ["Bi", "4j", 0, 0.2382, 0.5]], "relaxed_in": "r²SCAN", "starting_structure": "a calculated one from the Alexandria database"}, "values": {"unscreened_plasma_energy_of_free_electrons_eV": 3.65, "least_unscreened_plasma_energy_over_polarisations_eV": 3.29, "polarisation_of_plasmon_and_onset": "along c", "lowest_plasmon_eV": 11.58, "interband_onset_eV": null, "reflectance_percent": {"450 nm": 65, "550 nm": 62, "633 nm": 59, "650 nm": 59}, "permittivity_at_633_nm": {"ε1": 0.28, "ε2": 29}, "interband_ε2": {"0.5 eV": 27, "0.75 eV": 21, "1 eV": 26, "1.25 eV": 28, "1.5 eV": 35, "2 eV": 29, "3 eV": 16, "5 eV": 3.0}, "colour_CIELAB": {"L*": 83, "a*": -2, "b*": -3, "C*": 3}, "sunlight_absorbed_by_an_opaque_piece_percent": 40, "daylight_through_a_10_nm_film_percent": 14, "width_of_hyperbolic_range_eV": 0.0, "absorption_of_a_small_sphere_in_water_um2_per_um3": {"400 to 700 nm": 11, "700 to 1350 nm": 3.8}, "mean_interband_ε2_from_800_to_2500_nm": 27}, "ground_state": {"method": "r²SCAN", "program": "dft", "energy_above_hull_meV_per_atom": 79, "magnetic_order": "none"}, "notes_on_the_results": {"notes": ["The free electrons' plasma energy is 3.65 eV (3.3 along a, 3.4 along b and 4.2 along c). The plasmon is given for light polarised along c, where the crystal conducts best. That polarisation's ε₁ first rises through zero at 0.93 eV, but with an ε₂ of 18 that is too damped to count as a plasmon. The lowest zero that is sharp, or has little loss, is the plasmon at 11.58 eV.", "Up to 8 eV, the mean ε₂ of the transitions between bands has a local peak of 36 at 1.6 eV. For light polarised along c, the ε₂ of the transitions between bands is already over 1 at 0.3 eV, the lowest energy that is looked at, so no onset is given. A clear window, in which it stays under 1 just above the plasmon, is looked for only where the plasmon lies under 5 eV.", "At 633 nm, by axis, ε is −3.8 + 29i along a, 0.78 + 36i along b and 3.9 + 22i along c. Depending on the polarisation, it reflects 62% along a, 62% along b and 53% along c, a contrast of 10 points by the unrounded values.", "The absorption of a small sphere of it in water has no strong, clear peak between 0.5 and 5 eV, but rises to 117 μm² per μm³ by 5 eV. The sphere's plasmon needs ε₁ near −3.5 and a small ε₂.", "From 1.64 eV to 2.20 eV, ε₁ is negative for one polarisation and positive for another, and that is the widest of several such stretches. But to count as hyperbolic it has to be larger in size than ε₂ in both, and no such range is 0.05 eV wide. Within that stretch it comes nearest at 1.77 eV, where ε is −6.5 + 36i along a, 7.1 + 39i along b and 1.3 + 25i along c."]}, "run_times": {"this_property": ["r²SCAN single point with independent-particle optics (13 atoms, 180 k-points, 90-point k-mesh for the optics, 171 bands, k·p interpolation between the k-points): 91 s on 4 vCPUs (AMD EPYC)."]}}